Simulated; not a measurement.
{"formula": "La2ScSi2", "space_group": "Immm", "property": "plasma frequency and Fermi velocity", "method": {"name": "r²SCAN", "program": "The DFT code and BoltzTraP2 26.3.1", "known_error": "In our tests on 28 metals, its plasma frequencies missed the measured ones by 13% in the median and were mostly too high, most of all in the magnets Fe and FeSn, at 1.7 and 2.6 times the measured."}, "notes": ["BoltzTraP2 interpolated the bands from 1713 irreducible k-points. The sums over the Fermi surface are at 300 K, without spin–orbit coupling, averaged over magnetic domains. The plasma frequency is Drude's, unscreened. All electrons are taken to have one mean free path λ, which isn't calculated. Correlations that make electrons heavier are left out.", "These are the figures of the magnetic order that is given, and can change much with that order.", "The remaining notes are on the crystal's structure and ground state.", "r²SCAN can give a metal moments that are too large, or that the real one lacks, and can choose the wrong order."], "caution": "The crystal's structure or ground state is in some doubt; see the notes after the results.", "values": {"plasma_frequency_eV": 1.74, "rms_fermi_velocity_1e5_m_per_s": 2.48, "resistivity_times_mean_free_path_1e-16_ohm_m2": 46.2, "lowest_plasma_frequency_eV": 1.22, "highest_plasma_frequency_eV": 2.34, "resistivity_times_mean_free_path_along_best_axis_1e-16_ohm_m2": 30.9, "resistivity_times_mean_free_path_along_worst_axis_1e-16_ohm_m2": 67.0}, "structure": {"cell": {"a": 4.315, "b": 6.142, "c": 9.728}, "sites": [["La", "4i", 0, 0, 0.2952], ["Sc", "2b", 0, 0.5, 0.5], ["Si", "4g", 0, 0.2931, 0]], "relaxed_in": "r²SCAN", "starting_structure": "a calculated one from the Alexandria database"}, "ground_state": {"method": "r²SCAN", "program": "dft", "energy_above_hull_meV_per_atom": 29, "magnetic_order": "antiferromagnetic"}, "notes_on_the_results": {"notes": ["The plasma frequency is 2.34 eV along b, 1.47 along a and 1.22 along c, with a root mean square of 1.74. On their own k-mesh, these sums have 0.49 states per eV and atom at the Fermi level.", "The resistivity times λ is 30.9 × 10⁻¹⁶ Ω m² along b, 56.8 along a and 67.0 along c, with a harmonic mean of 46.2.", "The remaining notes are on the crystal's structure and ground state.", "Another structure of this formula, one from the Materials Project in space group P4/mbm, lies 13 meV per atom below the crystal.", "In its magnetic order, a distortion shifts atoms by up to 0.01 Å, which is averaged out in the structure that is given."]}, "run_times": {"this_property": ["r²SCAN single point with band energies, 8 runs (10 atoms, 384 k-points, spin-polarised): from 22 s (bands at 82 k-points) to 92 s (bands at 614 k-points) on 16 vCPUs, summing to 7.2 min.", "BoltzTraP2, band interpolation and Boltzmann transport, 4 runs (10 atoms): from 3 s (12 bands, 82 irreducible k-points) to 12 s (14 bands, 1,713 irreducible k-points) on 4 vCPUs (Intel Xeon), summing to 22 s.", "Together these used 1.9 vCPU-hours."]}}